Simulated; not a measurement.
{"step": "Mo((CH3)3CN)2(N(CH3)2)2* → Mo(CH3C(CH2)(CH3)N)((CH3)3CN)(N(CH3)2)2* + H*", "covered_by": "CO*, 9 in the cell, or 5.4 a nm²", "face": "Mo(321)", "about": "Part of a network of reactions for the thermal atomic layer deposition of Mo on itself. The slab was cut from the crystal at rev-vdW-DF2's lattice (a = 3.149 Å), and is 8.2 Å thick, with its lowest 45% of atoms held. It has narrow (110) terraces, between close-packed steps. In rev-vdW-DF2's tests of this slab with Cl, CO and an adatom, a finer k-mesh than the energies' moved an energy of adsorption by up to 0.02 eV (0.9%), a wider cell (where the site was the same) by 0.010 eV (0.5%), and more held layers by 0.007 eV (0.4%), where the percentages are of those energies' mean size.", "method": "Plane-wave PAW DFT in our DFT code. rev-vdW-DF2 made the structures and vibrations, from starts that learned potentials proposed, and r²SCAN+rVV10, optB88-vdW and RPBE are single points on those structures. optB88-vdW is close kin to rev-vdW-DF2, so their agreement shows little. RPBE has no dispersion, so it binds large fragments too weakly, to the slab and to each other. A star marks what is adsorbed. Energies are electronic, with no zero-point energy unless they say so. PET-MAD ran with D3 dispersion. The slab is Mo99, with its lowest 45 atoms held, in a cell of 1.67 nm² by 27.5 Å, with a dipole correction. Its k-mesh is 2×2 shifted for structures and 2×2 shifted for energies, which are extrapolated from a Gaussian smearing of 0.2 eV. Each energy had a search for lower electronic states. rev-vdW-DF2's also tested for a magnet, and the other methods have spin only where it found one. In a bond or a structure the slab's atoms are marked (s) and the layer's (l), and z is from the slab's highest atom under the layer alone. Atoms count as bonded within 1.22 times the sum of their covalent radii plus 0.1 Å, and hollows of different stacking aren't told apart. Wavenumbers are with the slab held still, so by the reduced mass the stretch of a bond to one of its atoms is too low, by up to about half where that atom is much the lighter. The layer is held still too, so the stretch of a heavy atom's bond to one of its light atoms can be several times too low. The layer's copies are spectators, and whatever the equation names is added to them. Every structure has that same count, which stay whole on the slab but are arranged anew, and its energy is taken against the layer alone, as its own search arranged it, which needn't be the lowest way. What is added can squeeze the spectators into the rest of a small cell, which can cost more than on a wide face at this coverage. Only a metal atom that is added, bare or in a complex, may bond to spectators, and not if one of its ligands is their like. Any other bond to one counts as another species, and so as another step. Whether such a layer would form, or last at a process's temperature, isn't tested here. Each reactant and product is at its lowest found, in a cell of its own with the whole layer. But Mo((CH3)3CN)2(N(CH3)2)2* was sought by landing the free molecule, so a lower form may lie behind a barrier. A path may pass through such a form, and the values still count from the given one.", "the_layer_alone_in_rev-vdW-DF2": {"copies_by_their_bonds": {"C to 4 Mo; O to 1 Mo": 4, "C to 3 Mo; O to 2 Mo": 4, "C to 4 Mo; O to 2 Mo": 1}}, "search": "The learned potential PET-MAD began 18 scans and 40 guesses with the bonds half made, tried tops in 64 further arrangements of the spectators, and refined the lowest. A further search put DFT's top on the clean face among the spectators. DFT tried only the lowest few paths, and a lower one may exist. Moves between sites, of the spectators too, are taken to be faster than the step.", "known_errors": ["Against 15 barriers of small molecules on Ru, Rh, Ir and NiAl, derived from measurements (three are those of functionals that match molecular beams, one of them RPBE), the mean absolute error was 0.41 eV (46% of the mean size) in rev-vdW-DF2, 0.50 (55%) in r²SCAN+rVV10, 0.35 (39%) in optB88-vdW and 0.16 (18%) in RPBE. On average rev-vdW-DF2 put the 7 from the gas 0.56 eV (77%) too low, the 5 splittings on the surface 0.29 eV (31%) too low and the 3 recombinations 0.28 eV (22%) too high. In rev-vdW-DF2, 29 differences between them of over 0.2 eV (0.87 on average) were 58% off, and 86% had the right sign. So rev-vdW-DF2 missed our pass mark (0.2 eV and 25%, with differences under 50% off and 85% right in sign). RPBE met it. Trends between faces are barely tested. No measured case had a halogen, a precursor or a large ligand, or was on Mo or a silicide.", "In all 26 whole reactions that were checked against tabulated enthalpies (of metal halides, carbonyls and RuO₄), all four methods put the way from the gaseous precursor to the film too far uphill, by a mean 1.6 to 1.9 eV a molecule (47% to 57% of the mean size). Their spread doesn't show this error, and how it's shared among the steps is unknown.", "That check is of clean faces. Among spectators only two values were checked, water's binding among O on Ru and CO's barrier to burning among O on Rh (with 0.44 of a layer, against the measured 0.5), and the mean absolute error was 0.18 eV (20% of the mean size) in rev-vdW-DF2, 0.33 (37%) in r²SCAN+rVV10, 0.18 (21%) in optB88-vdW and 0.27 (30%) in RPBE. These are too few for a pass.", "A lower arrangement may exist. A fragment that is no step's reactant has seldom had such a start.", "Of 161 random states and tops on covered faces, a search twice as long from another seed found one lower by over 0.1 eV for 29 (18%), by 1.12 eV at most, and only a higher one for 25. It found one for 1 of the 2 that had none.", "In 14 random cases with no spin in the narrower cells, VASP's r²SCAN+rVV10 gave the saddles' heights over their two ends within 0.008 eV of this program's on average (1.0% of their mean size), and 0.04 eV at worst."], "outcome": "The top is a saddle that was converged on DFT's forces, with a negative curvature along its mode. DFT relaxations from its two sides gave the structures before and after it. Those could stop at 0.05 eV/Å, so either may be a shelf and no true minimum.", "top_above_the_reactants_eV": {"covered": {"rev-vdW-DF2": 0.61, "r²SCAN+rVV10": 0.66, "optB88-vdW": 0.71, "RPBE": 0.72, "range": "0.11 eV, 16% of their mean size (0.10 eV without RPBE)"}}, "top_above_the_free_molecule_eV": {"covered": {"rev-vdW-DF2": -2.67, "r²SCAN+rVV10": -3.1, "optB88-vdW": -2.81, "RPBE": 2.21, "range": "5.31 eV, 197% of their mean size (0.43 eV without RPBE)", "signs": "differ, but only by RPBE's"}}, "entrance": "PET-MAD pressed the molecule through the layer onto the slab and lifted it off in several ways, and DFT relaxed only the highest point of the lowest one or two, with the height of its centre held and springs that keep its bonds from stretching far, which can raise it. A point whose layer then moved by over 0.8 Å is passed over, so the easiest way in may be lower. It lay 3.2 Å from the slab, and at -0.66 eV against the free molecule in rev-vdW-DF2. So no clear barrier over the gas was seen, but the potential may hide one further in.", "rates": {"about": "By transition-state theory, at kT/h over the highest in free energy of the top and the two sides, with no tunnelling, diffusion or count of equivalent paths. Where two fragments meet, a constant is per site, and is to be multiplied by both coverages. The adsorbate's atoms vibrate harmonically on a rigid slab, with imaginary modes and those under 50 cm⁻¹ raised to that, which understates the entropy of what is loosely bound. They leave out the layer's own vibrations and the entropy of its arrangements. The products apart have no energy here, so no rise to them is counted.", "°C": [200, 300, 400], "forward": {"rev-vdW-DF2_zero_point_change_to_the_top_eV": -0.14, "rev-vdW-DF2_prefactor_over_the_top_at_300_°C_per_s": "8.8e+12", "log10_rate_constant_per_s": {"rev-vdW-DF2": [7.9, 8.8, 9.5], "r²SCAN+rVV10": [7.3, 8.3, 9.1], "optB88-vdW": [6.8, 8.0, 8.7], "RPBE": [6.7, 7.8, 8.6], "range": [1.2, 1.0, 0.9], "range_without_RPBE": [1.1, 0.8, 0.8]}}, "from_the_gas": {"about": "Of an ideal gas that is trapped at every collision, and then either leaves or takes this step, on 15 sites a nm². It assumes a free way to where the path begins, which may be a ready hole in the layer, so the real chance may be orders of magnitude lower.", "collisions_per_site_and_s_at_10_Pa": [4500.0, 4100.0, 3700.0], "log10_chance_per_collision_if_the_way_in_is_free": {"rev-vdW-DF2": [0.0, 0.0, 0.0], "r²SCAN+rVV10": [0.0, 0.0, 0.0], "optB88-vdW": [0.0, 0.0, 0.0], "RPBE": [-34.5, -30.4, -27.5], "range": [34.5, 30.4, 27.5], "range_without_RPBE": [0.0, 0.0, 0.0]}}}, "in_rev-vdW-DF2": {"apart": {"Mo((CH3)3CN)2(N(CH3)2)2*": "Mo to 3 Mo; N to 2 Mo (×2); N to 1 Mo"}, "along_the_path": {"before": {"eV_against_the_top_on_the_structures_mesh": -0.62, "parting_C21–H24_Å": 1.12, "bonded": "Mo to 3 Mo; N to 2 Mo (×2); N to 1 Mo"}, "top": {"eV_against_the_top_on_the_structures_mesh": 0.0, "parting_C21–H24_Å": 1.56, "bonded": "Mo to 3 Mo; N to 2 Mo (×2); C to 1 Mo; H to 2 Mo; N to 1 Mo"}, "after": {"eV_against_the_top_on_the_structures_mesh": -1.05, "parting_C21–H24_Å": 3.1, "bonded": "Mo to 3 Mo; N to 2 Mo (×2); C to 1 Mo; C to 2 Mo; H to 3 Mo; N to 1 Mo"}}, "at_the_top": {"bonds_to_the_slab_Å": {"Mo1–Mo(s)": [2.54, 2.74, 2.98], "N15–Mo(s)": [2.04, 2.2], "C21–Mo(s)": [2.4], "H24–Mo(s)": [1.9, 2.01], "N29–Mo(s)": [2.04, 2.16], "N34–Mo(s)": [2.34]}, "own_bonds_Å": {"C2–C6": 1.53, "C6–C7": 1.54, "C6–C11": 1.53, "Mo1–N15": 2.15, "C6–N15": 1.52, "C16–C20": 1.53, "C20–C21": 1.57, "C20–C25": 1.54, "Mo1–N29": 2.15, "C20–N29": 1.51, "Mo1–N34": 2.22, "C30–N34": 1.48, "N34–C35": 1.47, "Mo1–N43": 1.97, "C39–N43": 1.45, "N43–C44": 1.46}, "bader_charge_e": -1.34, "bader_charges_e": {"Mo1": 1.29, "C2": 0.02, "C6": 0.31, "C7": 0.01, "C11": 0.01, "N15": -1.16, "C16": 0.03, "C20": 0.32, "C21": -0.3, "C25": 0.02, "N29": -1.16, "C30": 0.26, "N34": -1.1, "C35": 0.31, "C39": 0.33, "N43": -1.02, "C44": 0.32}, "work_function_eV": {"the_layer_alone": 5.38, "with_it": 4.34}, "wavenumbers_cm-1": "1044i 3 56 85 88 111 113 124 132 139 148 153 159 166 174 182 201 210 213 220 229 234 240 248 254 264 268 272 285 291 307 331 341 346 373 381 388 396 402 429 447 491 510 513 535 537 554 560 603 711 754 763 830 849 896 904 906 911 915 920 926 965 993 995 1002 1013 1017 1038 1048 1061 1063 1084 1087 1101 1121 1126 1138 1141 1183 1194 1199 1209 1212 1332 1347 1349 1358 1363 1365 1372 1378 1388 1391 1395 1402 1407 1413 1415 1421 1424 1427 1428 1432 1437 1440 1444 1445 1449 1451 1454 1459 1466 2877 2881 2883 2891 2920 2927 2946 2947 2948 2950 2956 2957 2962 2966 2977 3000 3003 3007 3014 3023 3030 3033 3063 3066 3075 3076 3119 3142 3150", "to_the_nearest_spectators_Å": ["H33–O(l) 1.86", "H12–O(l) 2.12", "H37–O(l) 2.16"]}}, "notes": ["In RPBE the reactant lies above the free molecule at this structure, so barriers and rates from that state mean little there."], "doubts": ["Some of these results are doubtful; see the notes after them."], "notes_on_the_results": {"doubts": ["In rev-vdW-DF2 3 of 7 starts of Mo((CH3)3CN)2(N(CH3)2)2* on the clean face didn't stay as they were. The lowest of those became Mo((CH3)3CN)2(N(CH3)2)* + N(CH3)2*, 1.67 eV below the given state, which may be short-lived."]}, "run_times": ["a search for a fragment's layers with the learned potential PET-MAD (161 atoms): 7,889 s on 16 vCPUs (Intel Xeon).", "anneals by molecular dynamics, and relaxations with a learned potential, and not DFT (117 atoms): 109 s on one shared H100.", "relaxations with a learned potential, and not DFT (117 atoms): 2 s on one shared H100.", "rev-vdW-DF2 relaxation of a slab in our DFT code, 4 runs (117 atoms): 179 to 1,000 s each on 16 vCPUs (AMD EPYC, Intel Xeon).", "rev-vdW-DF2 single point on a slab in our DFT code, with a search for lower electronic states, 4 runs (117 to 164 atoms): 89 to 2,268 s each on 16 vCPUs (AMD EPYC, Intel Xeon).", "a search for a fragment's poses with the learned potential PET-MAD (146 atoms): 4,624 s on 16 vCPUs (Intel Xeon).", "a search for a step's saddles with the learned potential PET-MAD, 3 runs (146 to 164 atoms): 1,504 to 3,076 s each on 16 vCPUs (AMD EPYC, Intel Xeon).", "a search for a fragment's poses among spectators with the learned potential PET-MAD (164 atoms): 2,871 s on 16 vCPUs (AMD EPYC).", "rev-vdW-DF2 search for a saddle and its ends in our DFT code, with the learned potential PET-MAD choosing the steps, 3 runs (164 atoms): 2,395 to 4,200 s each on 16 vCPUs (AMD EPYC, Intel Xeon).", "r²SCAN+rVV10 single point on a slab in our DFT code, with a search for lower electronic states, 2 runs (117 to 164 atoms): 290 to 397 s each on 16 vCPUs (AMD EPYC).", "optB88-vdW single point on a slab in our DFT code, with a search for lower electronic states, 2 runs (117 to 164 atoms): 94 to 187 s each on 16 vCPUs (AMD EPYC, Intel Xeon).", "RPBE single point on a slab in our DFT code, with a search for lower electronic states, 2 runs (117 to 164 atoms): 81 to 94 s each on 16 vCPUs (Intel Xeon).", "rev-vdW-DF2 force constants of an adsorbate by finite differences in our DFT code, 8 runs (164 atoms): 1,343 to 2,429 s each on 16 vCPUs (AMD EPYC, Intel Xeon)."]}